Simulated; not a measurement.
{"series": "A film of polar (Pca2₁) HfO₂ (001), 8 cation planes thick, at the polar bulk's lattice, between W(110) electrodes", "what_changes": "the foreign atoms at the top face", "about": "These values are gathered from the members' own records, and the series may have further members that aren't given here. A pair of members is compared in the methods that have both. The methods disagree on it if two put it in opposite orders, each by more than any stated margin, and it's otherwise too close to tell if one is within that margin. Signs are counted likewise. A percentage is null where the mean size is within the margin. Agreement between methods doesn't show that they're right.", "quantities": [{"quantity": "the electron barrier at the top electrode, with the polarisation pointing towards it, with HSE06's band edges, in eV", "methods_and_checks": ["Each is a shorted, periodic stack at 0 K, relaxed in r²SCAN+rVV10 in VASP from one domain, with interfaces that the learned potential PET-MAD proposed. The other methods are single points on that structure. The electrodes are strained onto the film, by amounts and in cells that can differ between members. An alloy is one ordered arrangement. A stack with an electrode of pure Fe, Co or Ni has collinear spin, and any other has no spin, even if it's magnetic. A barrier is the distance from the Fermi level to the film's band edge, extrapolated to its outermost cations along the straight line of the electrostatic potential at its middle's atoms, whose slope is the field. In a polar (001) fluorite that line is fitted with a tail from each face, which falls to 31% a plane, so its field is the one that the middle would have without the faces' distortions. The values with HSE06's edges are r²SCAN+rVV10's, moved by HSE06's shift of the edge in the film's bulk, so for one bulk their changes are r²SCAN+rVV10's own. These ideal interfaces miss our marks against measured ones, which are rough, oxidised and full of defects. Our 52 barriers with HSE06's edges are a mean of 0.6 eV (28%) off, counting three that we couldn't calculate as wholly wrong, and their changes between electrodes 0.47 eV (94%), with 71% of signs right. In GaN the Fermi level always came out too near the valence band, by up to 1.2 eV. In our own tests, HSE06 in the whole stack differed from its edges alone by a mean of 0.15 eV, and by up to 0.7 (25%). An electrode twice as thick moved two stacks' barriers by up to 0.07 eV (3%), and Quantum ESPRESSO matched VASP's PBEsol barriers to a mean of 0.01 eV (under 1%). Faces of nearly the same energy can have very different barriers, and the search can miss a lower one. Between HfO₂, Hf₀.₅Zr₀.₅O₂ and ZrO₂ on one electrode, beyond the usual shift between those films, 30% of the barriers differed by over 0.25 eV (14% of their mean), and the worst by 2.5 eV, which can reverse the change on switching. So such a difference may come from the face that was found, and not from the film or electrode."], "members": [{"member": "1/2 H added for each outermost cation", "note": "It has doubts on the k-mesh.", "HSE06's edges on r²SCAN+rVV10's line-up": 2.62}, {"member": "1/2 N added for each outermost cation", "note": "It has doubts on the k-mesh.", "HSE06's edges on r²SCAN+rVV10's line-up": 2.4}, {"member": "1/2 O added and 1/2 H added for each outermost cation", "note": "It has doubts on the k-mesh.", "HSE06's edges on r²SCAN+rVV10's line-up": 2.5}, {"member": "1/2 O removed and 1/2 N added for each outermost cation", "note": "The film is reconstructed at the face that the polarisation points towards, which can move a barrier by several tenths of an eV.", "HSE06's edges on r²SCAN+rVV10's line-up": 1.81}, {"member": "no change", "HSE06's edges on r²SCAN+rVV10's line-up": 2.79}]}, {"quantity": "the electron barrier at the top electrode, with the polarisation pointing towards it, in eV", "methods_and_checks": ["Each is a shorted, periodic stack at 0 K, relaxed in r²SCAN+rVV10 in VASP from one domain, with interfaces that the learned potential PET-MAD proposed. The other methods are single points on that structure. The electrodes are strained onto the film, by amounts and in cells that can differ between members. An alloy is one ordered arrangement. A stack with an electrode of pure Fe, Co or Ni has collinear spin, and any other has no spin, even if it's magnetic. A barrier is the distance from the Fermi level to the film's band edge, extrapolated to its outermost cations along the straight line of the electrostatic potential at its middle's atoms, whose slope is the field. In a polar (001) fluorite that line is fitted with a tail from each face, which falls to 31% a plane, so its field is the one that the middle would have without the faces' distortions. These ideal interfaces miss our marks against measured ones, which are rough, oxidised and full of defects. Our 52 barriers with HSE06's edges are a mean of 0.6 eV (28%) off, counting three that we couldn't calculate as wholly wrong, and their changes between electrodes 0.47 eV (94%), with 71% of signs right. In GaN the Fermi level always came out too near the valence band, by up to 1.2 eV. In our own tests, HSE06 in the whole stack differed from its edges alone by a mean of 0.15 eV, and by up to 0.7 (25%). An electrode twice as thick moved two stacks' barriers by up to 0.07 eV (3%), and Quantum ESPRESSO matched VASP's PBEsol barriers to a mean of 0.01 eV (under 1%). Faces of nearly the same energy can have very different barriers, and the search can miss a lower one. Between HfO₂, Hf₀.₅Zr₀.₅O₂ and ZrO₂ on one electrode, beyond the usual shift between those films, 30% of the barriers differed by over 0.25 eV (14% of their mean), and the worst by 2.5 eV, which can reverse the change on switching. So such a difference may come from the face that was found, and not from the film or electrode."], "members": [{"member": "1/2 H added for each outermost cation", "note": "It has doubts on the k-mesh.", "r²SCAN+rVV10": 2.2, "PBEsol": 1.91, "LDA": 1.82, "RPBE": 2.03, "TASK": 2.69}, {"member": "1/2 N added for each outermost cation", "note": "It has doubts on the k-mesh.", "r²SCAN+rVV10": 1.98, "PBEsol": 1.72, "LDA": 1.64, "RPBE": 1.84, "TASK": 2.45}, {"member": "1/2 O added and 1/2 H added for each outermost cation", "note": "It has doubts on the k-mesh.", "r²SCAN+rVV10": 2.07, "PBEsol": 1.8, "LDA": 1.73, "RPBE": 1.93, "TASK": 2.56}, {"member": "1/2 O removed and 1/2 N added for each outermost cation", "note": "The film is reconstructed at the face that the polarisation points towards, which can move a barrier by several tenths of an eV.", "r²SCAN+rVV10": 1.38, "PBEsol": 1.18, "LDA": 1.11, "RPBE": 1.28, "TASK": 1.78}, {"member": "no change", "r²SCAN+rVV10": 2.36, "PBEsol": 2.06, "LDA": 1.96, "RPBE": 2.19, "TASK": 2.86}], "agreement": {"margin": 0.05, "all methods": {"on_each_member's_sign": {"agree": 5, "disagree": 0}, "on_each_pair's_order": {"agree": 10, "disagree": 0}}, "PBEsol against r²SCAN+rVV10": {"on_each_member's_sign": {"agree": 5, "disagree": 0}, "on_each_pair's_order": {"agree": 10, "disagree": 0}, "mean_difference": -0.264, "mean_absolute_difference_as_percent_of_the_mean_size": 13.2, "mean_absolute_difference_in_changes_between_members_as_percent_of_their_mean_size": 10.6}, "LDA against r²SCAN+rVV10": {"on_each_member's_sign": {"agree": 5, "disagree": 0}, "on_each_pair's_order": {"agree": 10, "disagree": 0}, "mean_difference": -0.346, "mean_absolute_difference_as_percent_of_the_mean_size": 17.3, "mean_absolute_difference_in_changes_between_members_as_percent_of_their_mean_size": 13.8}, "RPBE against r²SCAN+rVV10": {"on_each_member's_sign": {"agree": 5, "disagree": 0}, "on_each_pair's_order": {"agree": 10, "disagree": 0}, "mean_difference": -0.144, "mean_absolute_difference_as_percent_of_the_mean_size": 7.2, "mean_absolute_difference_in_changes_between_members_as_percent_of_their_mean_size": 7.8}, "TASK against r²SCAN+rVV10": {"on_each_member's_sign": {"agree": 5, "disagree": 0}, "on_each_pair's_order": {"agree": 10, "disagree": 0}, "mean_difference": 0.47, "mean_absolute_difference_as_percent_of_the_mean_size": 23.5, "mean_absolute_difference_in_changes_between_members_as_percent_of_their_mean_size": 10.1}}}, {"quantity": "the electron barrier at the top electrode, with the polarisation pointing away from it, with HSE06's band edges, in eV", "methods_and_checks": ["Each is a shorted, periodic stack at 0 K, relaxed in r²SCAN+rVV10 in VASP from one domain, with interfaces that the learned potential PET-MAD proposed. The other methods are single points on that structure. The electrodes are strained onto the film, by amounts and in cells that can differ between members. An alloy is one ordered arrangement. A stack with an electrode of pure Fe, Co or Ni has collinear spin, and any other has no spin, even if it's magnetic. A barrier is the distance from the Fermi level to the film's band edge, extrapolated to its outermost cations along the straight line of the electrostatic potential at its middle's atoms, whose slope is the field. In a polar (001) fluorite that line is fitted with a tail from each face, which falls to 31% a plane, so its field is the one that the middle would have without the faces' distortions. The values with HSE06's edges are r²SCAN+rVV10's, moved by HSE06's shift of the edge in the film's bulk, so for one bulk their changes are r²SCAN+rVV10's own. These ideal interfaces miss our marks against measured ones, which are rough, oxidised and full of defects. Our 52 barriers with HSE06's edges are a mean of 0.6 eV (28%) off, counting three that we couldn't calculate as wholly wrong, and their changes between electrodes 0.47 eV (94%), with 71% of signs right. In GaN the Fermi level always came out too near the valence band, by up to 1.2 eV. In our own tests, HSE06 in the whole stack differed from its edges alone by a mean of 0.15 eV, and by up to 0.7 (25%). An electrode twice as thick moved two stacks' barriers by up to 0.07 eV (3%), and Quantum ESPRESSO matched VASP's PBEsol barriers to a mean of 0.01 eV (under 1%). Faces of nearly the same energy can have very different barriers, and the search can miss a lower one. Between HfO₂, Hf₀.₅Zr₀.₅O₂ and ZrO₂ on one electrode, beyond the usual shift between those films, 30% of the barriers differed by over 0.25 eV (14% of their mean), and the worst by 2.5 eV, which can reverse the change on switching. So such a difference may come from the face that was found, and not from the film or electrode."], "members": [{"member": "1/2 H added for each outermost cation", "note": "It has doubts on the k-mesh.", "HSE06's edges on r²SCAN+rVV10's line-up": 2.46}, {"member": "1/2 N added for each outermost cation", "note": "It has doubts on the k-mesh.", "HSE06's edges on r²SCAN+rVV10's line-up": 2.39}, {"member": "1/2 O added and 1/2 H added for each outermost cation", "note": "It has doubts on the k-mesh.", "HSE06's edges on r²SCAN+rVV10's line-up": 2.48}, {"member": "1/2 O removed and 1/2 N added for each outermost cation", "note": "The film is reconstructed at the face that the polarisation points towards, which can move a barrier by several tenths of an eV.", "HSE06's edges on r²SCAN+rVV10's line-up": 2.22}, {"member": "no change", "HSE06's edges on r²SCAN+rVV10's line-up": 2.3}]}, {"quantity": "the electron barrier at the top electrode, with the polarisation pointing away from it, in eV", "methods_and_checks": ["Each is a shorted, periodic stack at 0 K, relaxed in r²SCAN+rVV10 in VASP from one domain, with interfaces that the learned potential PET-MAD proposed. The other methods are single points on that structure. The electrodes are strained onto the film, by amounts and in cells that can differ between members. An alloy is one ordered arrangement. A stack with an electrode of pure Fe, Co or Ni has collinear spin, and any other has no spin, even if it's magnetic. A barrier is the distance from the Fermi level to the film's band edge, extrapolated to its outermost cations along the straight line of the electrostatic potential at its middle's atoms, whose slope is the field. In a polar (001) fluorite that line is fitted with a tail from each face, which falls to 31% a plane, so its field is the one that the middle would have without the faces' distortions. These ideal interfaces miss our marks against measured ones, which are rough, oxidised and full of defects. Our 52 barriers with HSE06's edges are a mean of 0.6 eV (28%) off, counting three that we couldn't calculate as wholly wrong, and their changes between electrodes 0.47 eV (94%), with 71% of signs right. In GaN the Fermi level always came out too near the valence band, by up to 1.2 eV. In our own tests, HSE06 in the whole stack differed from its edges alone by a mean of 0.15 eV, and by up to 0.7 (25%). An electrode twice as thick moved two stacks' barriers by up to 0.07 eV (3%), and Quantum ESPRESSO matched VASP's PBEsol barriers to a mean of 0.01 eV (under 1%). Faces of nearly the same energy can have very different barriers, and the search can miss a lower one. Between HfO₂, Hf₀.₅Zr₀.₅O₂ and ZrO₂ on one electrode, beyond the usual shift between those films, 30% of the barriers differed by over 0.25 eV (14% of their mean), and the worst by 2.5 eV, which can reverse the change on switching. So such a difference may come from the face that was found, and not from the film or electrode."], "members": [{"member": "1/2 H added for each outermost cation", "note": "It has doubts on the k-mesh.", "r²SCAN+rVV10": 2.03, "PBEsol": 1.72, "LDA": 1.66, "RPBE": 1.87, "TASK": 2.52}, {"member": "1/2 N added for each outermost cation", "note": "It has doubts on the k-mesh.", "r²SCAN+rVV10": 1.97, "PBEsol": 1.67, "LDA": 1.6, "RPBE": 1.8, "TASK": 2.48}, {"member": "1/2 O added and 1/2 H added for each outermost cation", "note": "It has doubts on the k-mesh.", "r²SCAN+rVV10": 2.06, "PBEsol": 1.74, "LDA": 1.66, "RPBE": 1.88, "TASK": 2.59}, {"member": "1/2 O removed and 1/2 N added for each outermost cation", "note": "The film is reconstructed at the face that the polarisation points towards, which can move a barrier by several tenths of an eV.", "r²SCAN+rVV10": 1.8, "PBEsol": 1.52, "LDA": 1.44, "RPBE": 1.65, "TASK": 2.28}, {"member": "no change", "r²SCAN+rVV10": 1.88, "PBEsol": 1.61, "LDA": 1.52, "RPBE": 1.73, "TASK": 2.35}], "agreement": {"margin": 0.05, "all methods": {"on_each_member's_sign": {"agree": 5, "disagree": 0}, "on_each_pair's_order": {"agree": 8, "disagree": 0, "too_close_to_tell": 2}}, "PBEsol against r²SCAN+rVV10": {"on_each_member's_sign": {"agree": 5, "disagree": 0}, "on_each_pair's_order": {"agree": 8, "disagree": 0, "too_close_to_tell": 2}, "mean_difference": -0.296, "mean_absolute_difference_as_percent_of_the_mean_size": 15.2, "mean_absolute_difference_in_changes_between_members_as_percent_of_their_mean_size": 19.4}, "LDA against r²SCAN+rVV10": {"on_each_member's_sign": {"agree": 5, "disagree": 0}, "on_each_pair's_order": {"agree": 9, "disagree": 0, "too_close_to_tell": 1}, "mean_difference": -0.372, "mean_absolute_difference_as_percent_of_the_mean_size": 19.1, "mean_absolute_difference_in_changes_between_members_as_percent_of_their_mean_size": 13.4}, "RPBE against r²SCAN+rVV10": {"on_each_member's_sign": {"agree": 5, "disagree": 0}, "on_each_pair's_order": {"agree": 9, "disagree": 0, "too_close_to_tell": 1}, "mean_difference": -0.162, "mean_absolute_difference_as_percent_of_the_mean_size": 8.3, "mean_absolute_difference_in_changes_between_members_as_percent_of_their_mean_size": 11.9}, "TASK against r²SCAN+rVV10": {"on_each_member's_sign": {"agree": 5, "disagree": 0}, "on_each_pair's_order": {"agree": 8, "disagree": 0, "too_close_to_tell": 2}, "mean_difference": 0.496, "mean_absolute_difference_as_percent_of_the_mean_size": 25.5, "mean_absolute_difference_in_changes_between_members_as_percent_of_their_mean_size": 22.4}}}, {"quantity": "the upward polarisation in the film's middle, as a share of the bulk's at the same strain, after relaxing from the upward state", "methods_and_checks": ["Each is a shorted, periodic stack at 0 K, relaxed in r²SCAN+rVV10 in VASP from one domain, with interfaces that the learned potential PET-MAD proposed. The other methods are single points on that structure. The electrodes are strained onto the film, by amounts and in cells that can differ between members. An alloy is one ordered arrangement. A stack with an electrode of pure Fe, Co or Ni has collinear spin, and any other has no spin, even if it's magnetic. The barriers' changes on switching also miss our mark. Eight are a mean of 0.7 eV (130%) from measured ones, which is worse than guessing no change. SrRuO₃'s screening length on BaTiO₃ is 2.1 and 3.4 times two measured ones. An electrode twice as thick moved two stacks' changes by 0.05 eV (14 and 10%). Faces of nearly the same energy can have very different barriers, and the search can miss a lower one. Between HfO₂, Hf₀.₅Zr₀.₅O₂ and ZrO₂ on one electrode, beyond the usual shift between those films, 30% of the barriers differed by over 0.25 eV (14% of their mean), and the worst by 2.5 eV, which can reverse the change on switching. So such a difference may come from the face that was found, and not from the film or electrode."], "members": [{"member": "1/2 H added for each outermost cation", "note": "It has doubts on the k-mesh.", "r²SCAN+rVV10": 1.04}, {"member": "1/2 N added for each outermost cation", "note": "It has doubts on the k-mesh.", "r²SCAN+rVV10": 1.02}, {"member": "1/2 O added and 1/2 H added for each outermost cation", "note": "It has doubts on the k-mesh.", "r²SCAN+rVV10": 1.03}, {"member": "1/2 O removed and 1/2 N added for each outermost cation", "note": "The film is reconstructed at the face that the polarisation points towards, which can move a barrier by several tenths of an eV.", "r²SCAN+rVV10": 0.94}, {"member": "no change", "r²SCAN+rVV10": 1.07}]}, {"quantity": "the downward polarisation in the film's middle, as a share of the bulk's at the same strain, after relaxing from the downward state", "methods_and_checks": ["Each is a shorted, periodic stack at 0 K, relaxed in r²SCAN+rVV10 in VASP from one domain, with interfaces that the learned potential PET-MAD proposed. The other methods are single points on that structure. The electrodes are strained onto the film, by amounts and in cells that can differ between members. An alloy is one ordered arrangement. A stack with an electrode of pure Fe, Co or Ni has collinear spin, and any other has no spin, even if it's magnetic. The barriers' changes on switching also miss our mark. Eight are a mean of 0.7 eV (130%) from measured ones, which is worse than guessing no change. SrRuO₃'s screening length on BaTiO₃ is 2.1 and 3.4 times two measured ones. An electrode twice as thick moved two stacks' changes by 0.05 eV (14 and 10%). Faces of nearly the same energy can have very different barriers, and the search can miss a lower one. Between HfO₂, Hf₀.₅Zr₀.₅O₂ and ZrO₂ on one electrode, beyond the usual shift between those films, 30% of the barriers differed by over 0.25 eV (14% of their mean), and the worst by 2.5 eV, which can reverse the change on switching. So such a difference may come from the face that was found, and not from the film or electrode."], "members": [{"member": "1/2 H added for each outermost cation", "note": "It has doubts on the k-mesh.", "r²SCAN+rVV10": 1.04}, {"member": "1/2 N added for each outermost cation", "note": "It has doubts on the k-mesh.", "r²SCAN+rVV10": 1.05}, {"member": "1/2 O added and 1/2 H added for each outermost cation", "note": "It has doubts on the k-mesh.", "r²SCAN+rVV10": 1.04}, {"member": "1/2 O removed and 1/2 N added for each outermost cation", "note": "The film is reconstructed at the face that the polarisation points towards, which can move a barrier by several tenths of an eV.", "r²SCAN+rVV10": 1.08}]}, {"quantity": "the top electrode's electron barrier with the polarisation pointing away from it, less that with it pointing towards it, in eV", "methods_and_checks": ["Each is a shorted, periodic stack at 0 K, relaxed in r²SCAN+rVV10 in VASP from one domain, with interfaces that the learned potential PET-MAD proposed. The other methods are single points on that structure. The electrodes are strained onto the film, by amounts and in cells that can differ between members. An alloy is one ordered arrangement. A stack with an electrode of pure Fe, Co or Ni has collinear spin, and any other has no spin, even if it's magnetic. A barrier is the distance from the Fermi level to the film's band edge, extrapolated to its outermost cations along the straight line of the electrostatic potential at its middle's atoms, whose slope is the field. In a polar (001) fluorite that line is fitted with a tail from each face, which falls to 31% a plane, so its field is the one that the middle would have without the faces' distortions. A cubic electrode on a perovskite starts from one registry in both polarities, and otherwise each polarity has its own lowest interfaces. A change in their bonding can outweigh the imperfect screening, and reverse the sign. The barriers' changes on switching also miss our mark. Eight are a mean of 0.7 eV (130%) from measured ones, which is worse than guessing no change. SrRuO₃'s screening length on BaTiO₃ is 2.1 and 3.4 times two measured ones. An electrode twice as thick moved two stacks' changes by 0.05 eV (14 and 10%). Faces of nearly the same energy can have very different barriers, and the search can miss a lower one. Between HfO₂, Hf₀.₅Zr₀.₅O₂ and ZrO₂ on one electrode, beyond the usual shift between those films, 30% of the barriers differed by over 0.25 eV (14% of their mean), and the worst by 2.5 eV, which can reverse the change on switching. So such a difference may come from the face that was found, and not from the film or electrode."], "members": [{"member": "1/2 H added for each outermost cation", "note": "It has doubts on the k-mesh.", "r²SCAN+rVV10": -0.16, "PBEsol": -0.18, "LDA": -0.16, "RPBE": -0.17, "TASK": -0.17}, {"member": "1/2 N added for each outermost cation", "note": "It has doubts on the k-mesh.", "r²SCAN+rVV10": 0.0, "PBEsol": -0.05, "LDA": -0.04, "RPBE": -0.04, "TASK": 0.03}, {"member": "1/2 O added and 1/2 H added for each outermost cation", "note": "It has doubts on the k-mesh.", "r²SCAN+rVV10": -0.01, "PBEsol": -0.06, "LDA": -0.07, "RPBE": -0.05, "TASK": 0.03}, {"member": "1/2 O removed and 1/2 N added for each outermost cation", "note": "The film is reconstructed at the face that the polarisation points towards, which can move a barrier by several tenths of an eV.", "r²SCAN+rVV10": 0.41, "PBEsol": 0.35, "LDA": 0.33, "RPBE": 0.37, "TASK": 0.5}, {"member": "no change", "r²SCAN+rVV10": -0.48, "PBEsol": -0.45, "LDA": -0.44, "RPBE": -0.46, "TASK": -0.51}], "agreement": {"margin": 0.05, "all methods": {"on_each_member's_sign": {"agree": 3, "disagree": 0, "too_close_to_tell": 2}, "on_each_pair's_order": {"agree": 9, "disagree": 0, "too_close_to_tell": 1}}, "PBEsol against r²SCAN+rVV10": {"on_each_member's_sign": {"agree": 3, "disagree": 0, "too_close_to_tell": 2}, "on_each_pair's_order": {"agree": 9, "disagree": 0, "too_close_to_tell": 1}, "mean_difference": -0.03, "mean_absolute_difference_as_percent_of_the_mean_size": 19.8, "mean_absolute_difference_in_changes_between_members_as_percent_of_their_mean_size": 10.8}, "LDA against r²SCAN+rVV10": {"on_each_member's_sign": {"agree": 3, "disagree": 0, "too_close_to_tell": 2}, "on_each_pair's_order": {"agree": 9, "disagree": 0, "too_close_to_tell": 1}, "mean_difference": -0.028, "mean_absolute_difference_as_percent_of_the_mean_size": 20.8, "mean_absolute_difference_in_changes_between_members_as_percent_of_their_mean_size": 15.5}, "RPBE against r²SCAN+rVV10": {"on_each_member's_sign": {"agree": 3, "disagree": 0, "too_close_to_tell": 2}, "on_each_pair's_order": {"agree": 9, "disagree": 0, "too_close_to_tell": 1}, "mean_difference": -0.022, "mean_absolute_difference_as_percent_of_the_mean_size": 14.2, "mean_absolute_difference_in_changes_between_members_as_percent_of_their_mean_size": 7.7}, "TASK against r²SCAN+rVV10": {"on_each_member's_sign": {"agree": 3, "disagree": 0, "too_close_to_tell": 2}, "on_each_pair's_order": {"agree": 9, "disagree": 0, "too_close_to_tell": 1}, "mean_difference": 0.024, "mean_absolute_difference_as_percent_of_the_mean_size": 18.9, "mean_absolute_difference_in_changes_between_members_as_percent_of_their_mean_size": 14.9}}}, {"quantity": "the top electrode's effective screening length, in Å", "methods_and_checks": ["Each is a shorted, periodic stack at 0 K, relaxed in r²SCAN+rVV10 in VASP from one domain, with interfaces that the learned potential PET-MAD proposed. The other methods are single points on that structure. The electrodes are strained onto the film, by amounts and in cells that can differ between members. An alloy is one ordered arrangement. A stack with an electrode of pure Fe, Co or Ni has collinear spin, and any other has no spin, even if it's magnetic. A barrier is the distance from the Fermi level to the film's band edge, extrapolated to its outermost cations along the straight line of the electrostatic potential at its middle's atoms, whose slope is the field. In a polar (001) fluorite that line is fitted with a tail from each face, which falls to 31% a plane, so its field is the one that the middle would have without the faces' distortions. The effective screening length is ε₀ times the barrier's change on switching, over the displacement field's. A cubic electrode on a perovskite starts from one registry in both polarities, and otherwise each polarity has its own lowest interfaces. A change in their bonding can outweigh the imperfect screening, and reverse the sign. The barriers' changes on switching also miss our mark. Eight are a mean of 0.7 eV (130%) from measured ones, which is worse than guessing no change. SrRuO₃'s screening length on BaTiO₃ is 2.1 and 3.4 times two measured ones. An electrode twice as thick moved two stacks' changes by 0.05 eV (14 and 10%). Faces of nearly the same energy can have very different barriers, and the search can miss a lower one. Between HfO₂, Hf₀.₅Zr₀.₅O₂ and ZrO₂ on one electrode, beyond the usual shift between those films, 30% of the barriers differed by over 0.25 eV (14% of their mean), and the worst by 2.5 eV, which can reverse the change on switching. So such a difference may come from the face that was found, and not from the film or electrode."], "members": [{"member": "1/2 H added for each outermost cation", "note": "It has doubts on the k-mesh.", "r²SCAN+rVV10": -0.012}, {"member": "1/2 N added for each outermost cation", "note": "It has doubts on the k-mesh.", "r²SCAN+rVV10": 0.0}, {"member": "1/2 O added and 1/2 H added for each outermost cation", "note": "It has doubts on the k-mesh.", "r²SCAN+rVV10": -0.001}, {"member": "1/2 O removed and 1/2 N added for each outermost cation", "note": "The film is reconstructed at the face that the polarisation points towards, which can move a barrier by several tenths of an eV.", "r²SCAN+rVV10": 0.033}, {"member": "no change", "r²SCAN+rVV10": -0.036}]}, {"quantity": "the built-in voltage, as the top's electron barrier less the bottom's at no displacement field, in V", "methods_and_checks": ["Each is a shorted, periodic stack at 0 K, relaxed in r²SCAN+rVV10 in VASP from one domain, with interfaces that the learned potential PET-MAD proposed. The other methods are single points on that structure. The electrodes are strained onto the film, by amounts and in cells that can differ between members. An alloy is one ordered arrangement. A stack with an electrode of pure Fe, Co or Ni has collinear spin, and any other has no spin, even if it's magnetic. A barrier is the distance from the Fermi level to the film's band edge, extrapolated to its outermost cations along the straight line of the electrostatic potential at its middle's atoms, whose slope is the field. In a polar (001) fluorite that line is fitted with a tail from each face, which falls to 31% a plane, so its field is the one that the middle would have without the faces' distortions. The four built-in voltages that we checked against measurements were a mean of 1.3 V (about 190%) off, and two had the wrong sign. Faces of nearly the same energy can have very different barriers, and the search can miss a lower one. Between HfO₂, Hf₀.₅Zr₀.₅O₂ and ZrO₂ on one electrode, beyond the usual shift between those films, 30% of the barriers differed by over 0.25 eV (14% of their mean), and the worst by 2.5 eV, which can reverse the change on switching. So such a difference may come from the face that was found, and not from the film or electrode."], "members": [{"member": "1/2 H added for each outermost cation", "note": "It has doubts on the k-mesh.", "r²SCAN+rVV10": 0.01, "PBEsol": 0.01, "LDA": 0.01, "RPBE": 0.01, "TASK": 0.01}, {"member": "1/2 N added for each outermost cation", "note": "It has doubts on the k-mesh.", "r²SCAN+rVV10": -0.1, "PBEsol": -0.09, "LDA": -0.08, "RPBE": -0.09, "TASK": -0.09}, {"member": "1/2 O added and 1/2 H added for each outermost cation", "note": "It has doubts on the k-mesh.", "r²SCAN+rVV10": -0.02, "PBEsol": -0.03, "LDA": -0.01, "RPBE": -0.02, "TASK": 0.0}, {"member": "1/2 O removed and 1/2 N added for each outermost cation", "note": "The film is reconstructed at the face that the polarisation points towards, which can move a barrier by several tenths of an eV.", "r²SCAN+rVV10": -0.44, "PBEsol": -0.39, "LDA": -0.38, "RPBE": -0.4, "TASK": -0.48}], "agreement": {"margin": 0.05, "all methods": {"on_each_member's_sign": {"agree": 2, "disagree": 0, "too_close_to_tell": 2}, "on_each_pair's_order": {"agree": 5, "disagree": 0, "too_close_to_tell": 1}}, "PBEsol against r²SCAN+rVV10": {"on_each_member's_sign": {"agree": 2, "disagree": 0, "too_close_to_tell": 2}, "on_each_pair's_order": {"agree": 5, "disagree": 0, "too_close_to_tell": 1}, "mean_difference": 0.0125, "mean_absolute_difference_as_percent_of_the_mean_size": 12.3, "mean_absolute_difference_in_changes_between_members_as_percent_of_their_mean_size": 13.3}, "LDA against r²SCAN+rVV10": {"on_each_member's_sign": {"agree": 2, "disagree": 0, "too_close_to_tell": 2}, "on_each_pair's_order": {"agree": 5, "disagree": 0, "too_close_to_tell": 1}, "mean_difference": 0.0225, "mean_absolute_difference_as_percent_of_the_mean_size": 15.8, "mean_absolute_difference_in_changes_between_members_as_percent_of_their_mean_size": 13.3}, "RPBE against r²SCAN+rVV10": {"on_each_member's_sign": {"agree": 2, "disagree": 0, "too_close_to_tell": 2}, "on_each_pair's_order": {"agree": 5, "disagree": 0, "too_close_to_tell": 1}, "mean_difference": 0.0125, "mean_absolute_difference_as_percent_of_the_mean_size": 8.8, "mean_absolute_difference_in_changes_between_members_as_percent_of_their_mean_size": 9.1}, "TASK against r²SCAN+rVV10": {"on_each_member's_sign": {"agree": 2, "disagree": 0, "too_close_to_tell": 2}, "on_each_pair's_order": {"agree": 5, "disagree": 0, "too_close_to_tell": 1}, "mean_difference": -0.0025, "mean_absolute_difference_as_percent_of_the_mean_size": 12.3, "mean_absolute_difference_in_changes_between_members_as_percent_of_their_mean_size": 13.3}}}, {"quantity": "the energy polarised upwards less downwards, in J/m²", "methods_and_checks": ["Each is a shorted, periodic stack at 0 K, relaxed in r²SCAN+rVV10 in VASP from one domain, with interfaces that the learned potential PET-MAD proposed. The other methods are single points on that structure. The electrodes are strained onto the film, by amounts and in cells that can differ between members. An alloy is one ordered arrangement. A stack with an electrode of pure Fe, Co or Ni has collinear spin, and any other has no spin, even if it's magnetic. These energies have no measured values to be checked against. Faces of nearly the same energy can have very different barriers, and the search can miss a lower one. Between HfO₂, Hf₀.₅Zr₀.₅O₂ and ZrO₂ on one electrode, beyond the usual shift between those films, 30% of the barriers differed by over 0.25 eV (14% of their mean), and the worst by 2.5 eV, which can reverse the change on switching. So such a difference may come from the face that was found, and not from the film or electrode."], "members": [{"member": "1/2 H added for each outermost cation", "note": "It has doubts on the k-mesh.", "r²SCAN+rVV10": -0.11, "PBEsol": -0.11, "LDA": -0.11, "RPBE": -0.09}, {"member": "1/2 N added for each outermost cation", "note": "It has doubts on the k-mesh.", "r²SCAN+rVV10": 0.04, "PBEsol": 0.04, "LDA": 0.04, "RPBE": 0.07}, {"member": "1/2 O added and 1/2 H added for each outermost cation", "note": "It has doubts on the k-mesh.", "r²SCAN+rVV10": 0.06, "PBEsol": 0.05, "LDA": 0.03, "RPBE": 0.13}, {"member": "1/2 O removed and 1/2 N added for each outermost cation", "note": "The film is reconstructed at the face that the polarisation points towards, which can move a barrier by several tenths of an eV.", "r²SCAN+rVV10": 0.14, "PBEsol": 0.09, "LDA": 0.04, "RPBE": 0.25}], "agreement": {"margin": 0.03, "all methods": {"on_each_member's_sign": {"agree": 3, "disagree": 0, "too_close_to_tell": 1}, "on_each_pair's_order": {"agree": 3, "disagree": 0, "too_close_to_tell": 3}}, "PBEsol against r²SCAN+rVV10": {"on_each_member's_sign": {"agree": 4, "disagree": 0}, "on_each_pair's_order": {"agree": 5, "disagree": 0, "too_close_to_tell": 1}, "mean_difference": -0.015, "mean_absolute_difference_as_percent_of_the_mean_size": 17.1, "mean_absolute_difference_in_changes_between_members_as_percent_of_their_mean_size": 20.8}, "LDA against r²SCAN+rVV10": {"on_each_member's_sign": {"agree": 3, "disagree": 0, "too_close_to_tell": 1}, "on_each_pair's_order": {"agree": 3, "disagree": 0, "too_close_to_tell": 3}, "mean_difference": -0.0325, "mean_absolute_difference_as_percent_of_the_mean_size": 37.1, "mean_absolute_difference_in_changes_between_members_as_percent_of_their_mean_size": 42.9}, "RPBE against r²SCAN+rVV10": {"on_each_member's_sign": {"agree": 4, "disagree": 0}, "on_each_pair's_order": {"agree": 5, "disagree": 0, "too_close_to_tell": 1}, "mean_difference": 0.0575, "mean_absolute_difference_as_percent_of_the_mean_size": 65.7, "mean_absolute_difference_in_changes_between_members_as_percent_of_their_mean_size": 40.3}}}, {"quantity": "the energy of the change, with the film polarised upwards, in eV for each atom or OH added, removed or replaced, against the gases' molecules", "methods_and_checks": ["Each is a shorted, periodic stack at 0 K, relaxed in r²SCAN+rVV10 in VASP from one domain, with interfaces that the learned potential PET-MAD proposed. The other methods are single points on that structure. The electrodes are strained onto the film, by amounts and in cells that can differ between members. An alloy is one ordered arrangement. A stack with an electrode of pure Fe, Co or Ni has collinear spin, and any other has no spin, even if it's magnetic. These energies have no measured values to be checked against. Faces of nearly the same energy can have very different barriers, and the search can miss a lower one. Between HfO₂, Hf₀.₅Zr₀.₅O₂ and ZrO₂ on one electrode, beyond the usual shift between those films, 30% of the barriers differed by over 0.25 eV (14% of their mean), and the worst by 2.5 eV, which can reverse the change on switching. So such a difference may come from the face that was found, and not from the film or electrode."], "members": [{"member": "1/2 H added for each outermost cation", "note": "It has doubts on the k-mesh.", "r²SCAN+rVV10": -0.71, "PBEsol": -0.71, "LDA": -0.85, "RPBE": -0.41}, {"member": "1/2 N added for each outermost cation", "note": "It has doubts on the k-mesh.", "r²SCAN+rVV10": -2.19, "PBEsol": -2.08, "LDA": -2.45, "RPBE": -1.4}, {"member": "1/2 O added and 1/2 H added for each outermost cation", "note": "It has doubts on the k-mesh.", "r²SCAN+rVV10": -4.62, "PBEsol": -4.35, "LDA": -4.99, "RPBE": -3.42}, {"member": "1/2 O removed and 1/2 N added for each outermost cation", "note": "The film is reconstructed at the face that the polarisation points towards, which can move a barrier by several tenths of an eV.", "r²SCAN+rVV10": 2.22, "PBEsol": 1.98, "LDA": 2.04, "RPBE": 2.25}], "agreement": {"margin": 0.05, "all methods": {"on_each_member's_sign": {"agree": 4, "disagree": 0}, "on_each_pair's_order": {"agree": 6, "disagree": 0}}, "PBEsol against r²SCAN+rVV10": {"on_each_member's_sign": {"agree": 4, "disagree": 0}, "on_each_pair's_order": {"agree": 6, "disagree": 0}, "mean_difference": 0.035, "mean_absolute_difference_as_percent_of_the_mean_size": 6.4, "mean_absolute_difference_in_changes_between_members_as_percent_of_their_mean_size": 7.5}, "LDA against r²SCAN+rVV10": {"on_each_member's_sign": {"agree": 4, "disagree": 0}, "on_each_pair's_order": {"agree": 6, "disagree": 0}, "mean_difference": -0.238, "mean_absolute_difference_as_percent_of_the_mean_size": 9.8, "mean_absolute_difference_in_changes_between_members_as_percent_of_their_mean_size": 3.5}, "RPBE against r²SCAN+rVV10": {"on_each_member's_sign": {"agree": 4, "disagree": 0}, "on_each_pair's_order": {"agree": 6, "disagree": 0}, "mean_difference": 0.58, "mean_absolute_difference_as_percent_of_the_mean_size": 23.8, "mean_absolute_difference_in_changes_between_members_as_percent_of_their_mean_size": 18.2}}}, {"quantity": "the energy of the change, with the film polarised downwards, in eV for each atom or OH added, removed or replaced, against the gases' molecules", "methods_and_checks": ["Each is a shorted, periodic stack at 0 K, relaxed in r²SCAN+rVV10 in VASP from one domain, with interfaces that the learned potential PET-MAD proposed. The other methods are single points on that structure. The electrodes are strained onto the film, by amounts and in cells that can differ between members. An alloy is one ordered arrangement. A stack with an electrode of pure Fe, Co or Ni has collinear spin, and any other has no spin, even if it's magnetic. These energies have no measured values to be checked against. Faces of nearly the same energy can have very different barriers, and the search can miss a lower one. Between HfO₂, Hf₀.₅Zr₀.₅O₂ and ZrO₂ on one electrode, beyond the usual shift between those films, 30% of the barriers differed by over 0.25 eV (14% of their mean), and the worst by 2.5 eV, which can reverse the change on switching. So such a difference may come from the face that was found, and not from the film or electrode."], "members": [{"member": "1/2 H added for each outermost cation", "note": "It has doubts on the k-mesh.", "r²SCAN+rVV10": -0.53, "PBEsol": -0.53, "LDA": -0.67, "RPBE": -0.27}, {"member": "1/2 N added for each outermost cation", "note": "It has doubts on the k-mesh.", "r²SCAN+rVV10": -2.26, "PBEsol": -2.15, "LDA": -2.51, "RPBE": -1.51}, {"member": "1/2 O added and 1/2 H added for each outermost cation", "note": "It has doubts on the k-mesh.", "r²SCAN+rVV10": -4.72, "PBEsol": -4.43, "LDA": -5.03, "RPBE": -3.63}, {"member": "1/2 O removed and 1/2 N added for each outermost cation", "note": "The film is reconstructed at the face that the polarisation points towards, which can move a barrier by several tenths of an eV.", "r²SCAN+rVV10": 1.99, "PBEsol": 1.84, "LDA": 1.98, "RPBE": 1.85}], "agreement": {"margin": 0.05, "all methods": {"on_each_member's_sign": {"agree": 4, "disagree": 0}, "on_each_pair's_order": {"agree": 6, "disagree": 0}}, "PBEsol against r²SCAN+rVV10": {"on_each_member's_sign": {"agree": 4, "disagree": 0}, "on_each_pair's_order": {"agree": 6, "disagree": 0}, "mean_difference": 0.0625, "mean_absolute_difference_as_percent_of_the_mean_size": 5.8, "mean_absolute_difference_in_changes_between_members_as_percent_of_their_mean_size": 6.5}, "LDA against r²SCAN+rVV10": {"on_each_member's_sign": {"agree": 4, "disagree": 0}, "on_each_pair's_order": {"agree": 6, "disagree": 0}, "mean_difference": -0.178, "mean_absolute_difference_as_percent_of_the_mean_size": 7.5, "mean_absolute_difference_in_changes_between_members_as_percent_of_their_mean_size": 4.6}, "RPBE against r²SCAN+rVV10": {"on_each_member's_sign": {"agree": 4, "disagree": 0}, "on_each_pair's_order": {"agree": 6, "disagree": 0}, "mean_difference": 0.49, "mean_absolute_difference_as_percent_of_the_mean_size": 23.6, "mean_absolute_difference_in_changes_between_members_as_percent_of_their_mean_size": 19.1}}}]}